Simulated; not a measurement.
{"formula": "W2Rh5Pt", "space_group": "Amm2", "property": "optical response and colour of a metal", "method": {"name": "r²SCAN", "program": "dft", "known_error": "In our tests on 21 metals, its reflectance near 633 nm missed the measured one by 4 percentage points in the median, but by 19 to 28 in copper, TiN and AuAl₂, and in an earlier test by 38 in VN."}, "notes": ["The spectrum is that of independent particles, without local fields or spin–orbit coupling. The free electrons' damping isn't calculated, but taken as 0.1 eV. The transitions between bands are smeared by 0.1 eV, and their lifetimes, which would smooth peaks and dips, are left out.", "A reflectance is a flat surface's at normal incidence, and the colour is that of its mirror reflection in daylight. They and ε are means over polarisations. The film is free-standing and has that mean ε, and the sunlight is AM1.5G. The sphere is far smaller than the wavelength, and a value for a range is a mean over photon energy.", "The lowest plasmon is taken as the first energy at which ε₁ rises through zero with an ε₂ under 2, or under 5 if that zero is sharp."], "values": {"unscreened_plasma_energy_of_free_electrons_eV": 3.76, "least_unscreened_plasma_energy_over_polarisations_eV": 3.7, "polarisation_of_plasmon_and_onset": "none, as they are those of the mean ε", "lowest_plasmon_eV": null, "interband_onset_eV": null, "reflectance_percent": {"450 nm": 67, "550 nm": 63, "633 nm": 62, "650 nm": 62}, "permittivity_at_633_nm": {"ε1": 18, "ε2": 45}, "interband_ε2": {"0.5 eV": 63, "0.75 eV": 45, "1 eV": 40, "1.25 eV": 34, "1.5 eV": 39, "2 eV": 46, "3 eV": 39, "5 eV": 10}, "colour_CIELAB": {"L*": 84, "a*": 1, "b*": -3, "C*": 3}, "sunlight_absorbed_by_an_opaque_piece_percent": 37, "daylight_through_a_10_nm_film_percent": 8, "width_of_hyperbolic_range_eV": 0.0, "absorption_of_a_small_sphere_in_water_um2_per_um3": {"400 to 700 nm": 5.5, "700 to 1350 nm": 2.7}, "mean_interband_ε2_from_800_to_2500_nm": 42}, "structure": {"cell": {"a": 4.365, "b": 5.506, "c": 9.479}, "sites": [["W", "2a", 0, 0, 0], ["W", "2b", 0.5, 0, 0.3277], ["Rh", "2a", 0, 0, 0.4955], ["Rh", "4d", 0, 0.246, 0.2454], ["Rh", "4e", 0.5, 0.2494, 0.5779], ["Pt", "2b", 0.5, 0, 0.83]], "relaxed_in": "r²SCAN", "starting_structure": "a calculated one from the Open Quantum Materials Database"}, "ground_state": {"method": "r²SCAN", "program": "dft", "energy_above_hull_meV_per_atom": 6, "magnetic_order": "none"}, "notes_on_the_results": {"notes": ["The free electrons' plasma energy is 3.76 eV (3.9 along a, 3.7 along b and 3.7 along c). The mean ε₁ first rises through zero at 0.74 eV, but with an ε₂ of 50 that is too damped to count as a plasmon. The mean ε has no plasmon up to 24 eV.", "Up to 8 eV, the mean ε₂ of the transitions between bands has a local peak of 48 at 2.4 eV. It is already over 1 at 0.3 eV, the lowest energy that is looked at, so no onset is given.", "At 633 nm, depending on the polarisation, it reflects 64% along a, 61% along b and 62% along c, a contrast of 2 points by the unrounded values.", "The absorption of a small sphere of it in water has no strong, clear peak between 0.5 and 5 eV, but rises to 41 μm² per μm³ by 5 eV. The sphere's plasmon needs ε₁ near −3.5 and a small ε₂.", "From 2.47 eV to 2.80 eV, ε₁ is negative for one polarisation and positive for another, and that is the widest of several such stretches. But to count as hyperbolic it has to be larger in size than ε₂ in both, and no such range is 0.05 eV wide. Within that stretch it comes nearest at 2.68 eV, where ε is −6.9 + 46i along a, 6.7 + 45i along b and 3.1 + 43i along c."]}, "run_times": {"this_property": ["r²SCAN single point with independent-particle optics (8 atoms, 480 k-points, 120-point k-mesh for the optics, 143 bands, k·p interpolation between the k-points): 1.9 min on 4 vCPUs (AMD EPYC)."]}}